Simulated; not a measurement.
{"formula": "Ag3Ga7", "space_group": "C2/m", "property": "relaxed structure and formation energy", "method": {"name": "r²SCAN", "program": "dft", "known_error": "On alloys and other crystals with few anions or none in our tests, it missed measured formation enthalpies by 0.05 eV per atom and volumes by 1.5% on average. Its competing phases and elements may have used any of our builds. Put on one zero, their energies agreed within 0.13 meV per atom in nine of ten, but about one magnetic run in fifty ended in another state."}, "notes": ["A learned potential took the relaxation's first steps, and DFT finished it. No distortion of lower symmetry was looked for, except any that an order of spins or orbitals brings, so the crystal may be unstable against one.", "The hull is built from a list of measured and predicted phases of these elements, in the same method. Most of those were relaxed by a learned potential and then loosely by DFT, which in a few left the potential's cell as it was.", "In our tests the cohesive energies of 22 transition metals missed by 0.4 eV per atom on average, and a compound carries its elements' errors in proportion.", "The states at the Fermi level are averaged over about 0.1 eV.", "A label such as Ag1 counts that element's sites, in the structure's order.", "The formation energy is relative to fcc Ag and α-Ga.", "Our list of phases has no other structure of this formula, so none was compared."], "caution": "Some of these results are doubtful; see the notes after them.", "values": {"formation_energy_eV_per_atom": 0.091, "energy_above_hull_meV_per_atom": 97, "cohesive_energy_eV_per_atom": 2.76, "band_gap_eV": 0.0, "states_at_fermi_level_per_eV_per_atom": 0.31, "unenhanced_sommerfeld_coefficient_mJ_per_K2_per_mol_of_atoms": 0.74, "density_g_per_cm3": 7.69, "volume_Å3_per_atom": 17.52, "magnetic_order": "none", "dimensions_of_bonding": 3, "is_polar": false, "nearest_neighbours_Å": {"Ag–Ga": 2.69, "Ga–Ga": 2.71}, "neighbours": {"Ag1": "10 Ga (4 at 2.75, 2 at 2.80 and 4 at 3.16 Å) and 2 Ag at 3.11 Å [cuboctahedron]", "Ag2": "8 Ga at 2.69 to 3.04 Å and 4 Ag (2 at 2.89 and 2 at 3.11 Å) [cuboctahedron]", "Ga1": "2 Ag at 2.69 Å and 10 Ga (4 at 2.78, 4 at 3.03 and 2 at 3.11 Å) [cuboctahedron]", "Ga2": "9 Ga at 2.77 to 3.22 Å and 3 Ag (1 at 2.80 and 2 at 3.03 Å) [cuboctahedron]", "Ga3": "5 Ag (1 at 2.70, 2 at 3.04 and 2 at 3.16 Å) and 7 Ga at 2.71 to 3.11 Å [cuboctahedron]", "Ga4": "8 Ga at 2.71 to 3.22 Å and 4 Ag at 2.75 Å [cuboctahedron]"}, "lowest_mixture_of_other_formulas": [{"formula": "Ga", "share_of_atoms": 0.6}, {"formula": "Ag3Ga", "space_group": "R3", "share_of_atoms": 0.4, "formation_energy_eV_per_atom": -0.014, "structure_is_by_analogy": true}], "energy_above_that_mixture_meV_per_atom": 97}, "structure": {"cell": {"a": 13.644, "b": 3.114, "c": 8.328, "beta": 98.09}, "sites": [["Ag", "2a", 0, 0, 0], ["Ag", "4i", 0.196, 0, 0.6042], ["Ga", "2c", 0, 0, 0.5], ["Ga", "4i", 0.2043, 0, 0.1064], ["Ga", "4i", 0.3945, 0, 0.6935], ["Ga", "4i", 0.4076, 0, 0.2053]], "relaxed_in": "r²SCAN", "before_relaxation": {"source": "a calculated one from the Alexandria database", "space_group": "C2/m", "cell": {"a": 15.111, "b": 4.244, "c": 5.807, "beta": 101.23}, "sites": [["Ag", "2a", 0, 0, 0], ["Ag", "4i", 0.2056, 0, 0.613], ["Ga", "2c", 0, 0, 0.5], ["Ga", "4i", 0.1983, 0, 0.1012], ["Ga", "4i", 0.3994, 0, 0.6958], ["Ga", "4i", 0.4017, 0, 0.2022]]}}, "notes_on_the_results": {"notes": ["The crystal's relaxation moved far from the starting structure.", "No lower state came from starting with parallel spins."]}, "run_times": {"relaxation_and_ground_state": ["The learned potential PET-MAD, first guess at the structure, which DFT may not use (10 atoms): 12 s on 4 vCPUs (AMD EPYC).", "r²SCAN single point, 2 runs (10 atoms): 13 s (192 k-points, light settings) and 14 s (72 k-points, spin-polarised) on 4 vCPUs (AMD EPYC).", "r²SCAN single point, 3 runs (10 atoms): from 7 s (192 k-points, spin-polarised, light settings) to 9 s (540 k-points) on 16 vCPUs (AMD EPYC), summing to 24 s.", "r²SCAN relaxation, 5 runs (10 atoms): from 12 s (240 k-points, 5 steps) to 40 s (540 k-points, 13 steps) on 16 vCPUs (AMD EPYC), summing to 2.1 min.", "r²SCAN single point with band energies (10 atoms, 270 k-points, bands at 377 k-points): 16 s on 16 vCPUs (AMD EPYC).", "Together these used 47 vCPU-minutes."]}}